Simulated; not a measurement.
{"formula": "ZnGa2Se4", "space_group": "I-4", "property": "relaxed structure and ground state", "method": {"name": "r²SCAN", "program": "ABINIT 10.8.3", "in_general": "The crystal is relaxed with density functional theory in ABINIT, a plane-wave PAW code, using r²SCAN, a meta-GGA functional, with spin. DFT starts from a learned potential's guess (PET-MAD or PET-OMat) where that lies near the starting structure, and from the starting structure too where the guess goes far. A few collinear magnetic orders are tried wherever a moment survives, and the relaxation keeps the starting symmetry unless such an order lowers it. All this is at 0 K, for perfectly ordered crystals, without zero-point energy, spin–orbit coupling, a Hubbard U or long-range dispersion forces. ABINIT's PAW files are the JTH set, which was made with PBE."}, "structure": {"cell": {"a": 5.565, "c": 10.929}, "sites": [["Zn", "2a", 0, 0, 0], ["Ga", "2b", 0, 0, 0.5], ["Ga", "2c", 0, 0.5, 0.25], ["Se", "8g", 0.236, 0.2571, 0.6324]], "relaxed_in": "r²SCAN", "starting_structure": "a calculated one from the Materials Project", "before_relaxation": {"space_group": "I-4", "cell": {"a": 5.561, "c": 10.953}, "sites": [["Zn", "2a", 0, 0, 0], ["Ga", "2b", 0, 0, 0.5], ["Ga", "2c", 0, 0.5, 0.25], ["Se", "8g", 0.2357, 0.2572, 0.6322]]}}, "values": {"volume_Å3_per_atom": 24.17, "density_g_per_cm3": 5.11, "formation_energy_eV_per_atom": -0.772, "band_gap_eV": 2.04, "least_direct_gap_eV": 2.04, "magnetic_order": "none"}, "notes_on_the_results": {"notes": ["Relaxed ZnGa₂Se₄: space group I-4, 7 atoms in the primitive cell, 24.17 Å³ per atom, 5.11 g/cm³", "Neighbours: Zn has 4 Se at 2.47 Å [ZnSe₄ tetrahedron]. Ga1 has 4 Se at 2.42 Å [GaSe₄ tetrahedron]. Ga2 has 4 Se at 2.42 Å [GaSe₄ tetrahedron, angles 106 to 116°]. Se has 2 Ga at 2.42 Å and 1 Zn at 2.47 Å. The shortest Zn–Ga distance is 3.90 Å and Ga–Ga 3.90 Å.", "Formation energy: −0.772 eV per atom, from hcp Zn (space group P6_3/mmc), α-Ga (space group Cmce) and trigonal Se (space group P3_121).", "Magnetism: no moments survive from a start with parallel spins.", "Band gap (r²SCAN): 2.04 eV, direct, at Γ."]}, "run_times": {"this_calculation": ["ABINIT, r²SCAN single point, 2 runs (7 atoms): 86 s (32 k-points, spin-polarised, light settings) and 1.7 min (128 k-points) on 16 vCPUs (AMD EPYC).", "The learned potential PET-OMat, finite-difference Hessian to precondition DFT's relaxation (7 atoms): 8 s on 4 vCPUs (AMD EPYC).", "ABINIT, r²SCAN relaxation (7 atoms, 32 k-points, 3 steps): 2.8 min on 16 vCPUs (AMD EPYC).", "ABINIT, r²SCAN single point with band energies (7 atoms, 4×4×4 k-mesh, bands at 108 k-points): 2.7 min on 16 vCPUs (AMD EPYC).", "Together these used 2.3 vCPU-hours."]}}